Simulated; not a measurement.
{"formula": "VAl", "space_group": "Pmma", "property": "optical response and colour of a metal", "method": {"name": "r²SCAN", "program": "dft", "known_error": "In our tests on 21 metals, its reflectance near 633 nm missed the measured one by 4 percentage points in the median, but by 19 to 28 in copper, TiN and AuAl₂, and in an earlier test by 38 in VN."}, "notes": ["The spectrum is that of independent particles, without local fields or spin–orbit coupling. The free electrons' damping isn't calculated, but taken as 0.1 eV. The transitions between bands are smeared by 0.1 eV, and their lifetimes, which would smooth peaks and dips, are left out.", "A reflectance is a flat surface's at normal incidence, and the colour is that of its mirror reflection in daylight. They and ε are means over polarisations. The film is free-standing and has that mean ε, and the sunlight is AM1.5G. The sphere is far smaller than the wavelength, and a value for a range is a mean over photon energy.", "These are the figures of the magnetic order that is given, and can change much with that order. The plasma energy and colour can be far off if the moments are false.", "The lowest plasmon is taken as the first energy at which ε₁ rises through zero with an ε₂ under 2, or under 5 if that zero is sharp. The strongest peak of energy loss can lie far higher. Over 8 eV ε₁ often grazes zero, so the plasmon can be many eV wide, and another zero could have counted. Its energy hasn't been tested against measurement.", "The remaining notes are on the crystal's structure and ground state.", "r²SCAN can give a metal moments that are too large, or that the real one lacks, and can choose the wrong order."], "caution": "The crystal's structure or ground state is in some doubt; see the notes after the results.", "structure": {"cell": {"a": 4.418, "b": 2.686, "c": 4.835}, "sites": [["V", "2e", 0.25, 0, 0.1403], ["Al", "2f", 0.25, 0.5, 0.6522]], "relaxed_in": "r²SCAN", "starting_structure": "a calculated one from the Open Quantum Materials Database"}, "values": {"unscreened_plasma_energy_of_free_electrons_eV": 3.55, "least_unscreened_plasma_energy_over_polarisations_eV": 2.49, "polarisation_of_plasmon_and_onset": "along a", "lowest_plasmon_eV": 17.97, "interband_onset_eV": null, "reflectance_percent": {"450 nm": 52, "550 nm": 52, "633 nm": 53, "650 nm": 54}, "permittivity_at_633_nm": {"ε1": 1.6, "ε2": 21}, "interband_ε2": {"0.5 eV": 75, "0.75 eV": 43, "1 eV": 29, "1.25 eV": 32, "1.5 eV": 23, "2 eV": 20, "3 eV": 16, "5 eV": 10}, "colour_CIELAB": {"L*": 77, "a*": 1, "b*": 0, "C*": 1}, "sunlight_absorbed_by_an_opaque_piece_percent": 43, "daylight_through_a_10_nm_film_percent": 22, "width_of_hyperbolic_range_eV": 0.0, "absorption_of_a_small_sphere_in_water_um2_per_um3": {"400 to 700 nm": 13, "700 to 1350 nm": 5.2}, "mean_interband_ε2_from_800_to_2500_nm": 37}, "ground_state": {"method": "r²SCAN", "program": "dft", "energy_above_hull_meV_per_atom": 79, "magnetic_order": "antiferromagnetic"}, "notes_on_the_results": {"notes": ["The free electrons' plasma energy is 3.55 eV (4.5 along a, 2.5 along b and 3.3 along c). The plasmon is given for light polarised along a, where the crystal conducts best. That polarisation's ε₁ first rises through zero at 1.93 eV, but with an ε₂ of 16 that is too damped to count as a plasmon. The lowest zero that is sharp, or has little loss, is the plasmon at 17.97 eV.", "For light polarised along a, the ε₂ of the transitions between bands is already over 1 at 0.3 eV, the lowest energy that is looked at, so no onset is given. A clear window, in which it stays under 1 just above the plasmon, is looked for only where the plasmon lies under 5 eV.", "At 633 nm, by axis, ε is 0.79 + 15i along a, −0.30 + 23i along b and 4.2 + 24i along c. Depending on the polarisation, it reflects 49% along a, 56% along b and 54% along c, a contrast of 8 points by the unrounded values.", "The absorption of a small sphere of it in water has no strong, clear peak between 0.5 and 5 eV, but rises to 47 μm² per μm³ by 5 eV. The sphere's plasmon needs ε₁ near −3.5 and a small ε₂.", "From 4.15 eV to 6.14 eV, ε₁ is negative for one polarisation and positive for another, and that is the widest of several such stretches. But to count as hyperbolic it has to be larger in size than ε₂ in both, and no such range is 0.05 eV wide. Within that stretch it comes nearest at 5.94 eV, where ε is −3.0 + 9.9i along a, 3.4 + 11i along b and −1.6 + 7.2i along c.", "The remaining notes are on the crystal's structure and ground state.", "The crystal lies 79 meV per atom above another structure of this formula, one from OQMD in space group P2_1/m."]}, "run_times": {"this_property": ["r²SCAN single point with independent-particle optics (8 atoms, 1,920 k-points, 960-point k-mesh for the optics, 90 bands, k·p interpolation between the k-points, spin-polarised): 95 s on 16 vCPUs (Intel Xeon)."]}}